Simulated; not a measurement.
{"formula": "NbO2F", "space_group": "P2_12_12_1", "property": "band gap", "method": {"name": "HSE06, without phonons or spin–orbit coupling, but for the values that name the coupling", "program": "dft"}, "notes": ["HSE06's band edges were sought on its k-mesh, at points where the ground state's bands lie at or near their edges, and where its own levels pointed to a narrower gap. So a place that symmetry doesn't fix is usually taken from those bands, and is only rough.", "Coordinates of k are in the reciprocal axes of the conventional cell."], "caution": "The crystal's structure or ground state is in some doubt; see the notes after the results.", "structure": {"cell": {"a": 4.715, "b": 4.987, "c": 8.806}, "sites": [["Nb", "4a", 0.2104, 0.2658, 0.1528], ["O", "4a", -0.0058, 0.5668, 0.1851], ["O", "4a", 0.0021, 0.6192, 0.5021], ["F", "4a", 0.0021, 0.051, 0.6903]], "relaxed_in": "r²SCAN", "starting_structure": "a calculated one from the Alexandria database"}, "values": {"band_gap_eV": 4.37, "gap_type": "indirect", "valence_top_at": "near k = (0, 0.3, 0)", "conduction_bottom_at": "near k = (0.45, 0, 0)", "least_direct_gap_eV": 4.46, "least_direct_gap_at": "near k = (0, 0, 0.33)", "band_gap_with_spin_orbit_eV": 4.34}, "measured": ["Measured on NbO2F (alloy, Pm-3m): band gap 3.2 eV.", "Measured on NbO2F (alloy, Pm-3m): band gap 3.29 eV (UV-vis diffuse reflectance).", "Measured on NbO2F (ReO3 type, Pm-3m): optical gap 3.1 eV (diffuse reflectance)."], "ground_state": {"method": "r²SCAN", "program": "dft", "energy_above_hull_meV_per_atom": 47, "band_gap_eV": 3.36, "magnetic_order": "none"}, "notes_on_the_results": {"notes": ["The gap with spin–orbit coupling is HSE06's, less the 0.03 eV that the coupling takes from the gap in r²SCAN on this structure.", "The remaining notes are on the crystal's structure and ground state.", "The crystal's relaxation moved far from the starting structure.", "The crystal lies 47 meV per atom above another structure of this formula, one from our own calculations in space group P3_121."], "on_the_method": {"known_error": "In our tests on 35 oxides of early transition metals to which it gave over 4 eV, HSE06's gap was always wider than the measured one, mostly an edge of absorption, by 1.0 eV on average."}}, "run_times": {"this_property": ["HSE06 single point with band energies (16 atoms, 32 k-points, bands at 5 k-points): 14 s on 16 vCPUs (AMD EPYC).", "r²SCAN+SOC single point with band energies (16 atoms, 48 k-points, with a search for the band edges over many further k-points): 46 s on 16 vCPUs (Intel Xeon).", "Together these used 16 vCPU-minutes.", "Of these, the runs added for a study of the band edges with spin–orbit coupling (methods run: r²SCAN+SOC) used 12 vCPU-minutes.", "A calculation may also rest on runs that weren't added for it."]}}